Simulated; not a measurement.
{"title": "The resistivity that dilute Ta adds to NiAl", "method": "Plane-wave PAW DFT in our DFT code, at 570 eV with a Fermi–Dirac smearing of 0.1 eV. In a small cell of 64 sites, r²SCAN relaxed each defect from one or more shaken starts with no symmetry, and the lowest end was searched for lower electronic and magnetic states in each functional but LAK, which is run without spin, and only where r²SCAN finds no moment. A moment that gains under 0.01 eV is dropped. That form, and up to two within 0.2 eV of it, were then relaxed with their symmetry held in a large cell of 216 sites at the crystal's own lattice, which chose between them. The resistivity is that of a lone defect in the infinite metal, to all orders in the large cell's self-consistent potential (on 4×4×4 k-points), and is averaged over its equivalent sites and orientations. One at.% is one defect for each 100 of the crystal's atoms. PBEsol, RPBE and LAK take the same structure, scaled to their own volume of the crystal. It's the cold, dilute limit, with no phonons, clusters or Kondo effect, and with no spin–orbit coupling unless that is named.", "our tests": "In our r²SCAN tests on about ten symmetric defects in six good metals, a denser mesh or a smearing of 0.04 eV changed the resistivity by at most 2%, and a cell of half the size by at most 4% (or 5% for one very weak scatterer). On 28 impurities' places, about twice as many fresh starts of the same kinds found nothing lower by more than about 0.01 eV, but other kinds of start often did. The functionals' spread is no bound on the error. Where H, B, C, N, O, F, P, S, Cl or Ar stands for a host atom, it was also searched from farther off that site. That found a lower form or pair at about one site in five, as their records say. Other guests had that search only in a few roomy hosts. About 600 of the searched sites also had a wider search in VASP, which led to a still lower form or pair at about 4% of them, so some of the rest probably have one too.", "lab check": "This method passed its lab check on elemental metals. The main method differed from the measured residual resistivities of 67 solutes and vacancies, in 12 elemental metals, by 30% on average, where our limit for passing is 35%. The 6 vacancies were off by a factor of 1.6 on average (5 too high), and the 12 solutes in cobalt by a factor of 1.6 on average (11 too low). The worst was a magnetic solute, too low by a factor of 4.9 in r²SCAN, but within a quarter in three other functionals. The main method differed from 6 less certain values, among them Ru's only two, by a factor of 2.3 on average. We found no measurement for Rh, Ir or a compound.", "host": {"formula": "NiAl", "structure": "CsCl type", "space group": "Pm-3m (221)", "a, b and c in r²SCAN, Å": [2.864, 2.864, 2.864]}, "defects": [{"defect": "Ta on the Ni site", "the added resistivity in the dilute limit, in µΩ·cm per at.%, as a mean over directions": {"r²SCAN": 21.1, "PBEsol": 20.9, "RPBE": 21.0, "LAK": 21.3}, "the methods' range, as % of their mean": 2, "that resistivity from the small cell, in r²SCAN": {"relaxed": 20.9, "with the host's atoms left on their sites": 18.7, "relaxed, with spin–orbit coupling": 20.8}, "the relaxed defect, in r²SCAN": {"nearest atoms' distances from it, Å (and those of their sites in the perfect crystal)": ["8 Al at 2.61 (2.48)", "6 Ni at 2.86 (2.86)"], "largest move of a host atom, Å": 0.13, "swelling of the crystal at a fixed number of sites, Å³, from the stress": 12.7, "Bader charge, e": -1.58, "host atoms' median Bader charges, e": {"Ni": -1.94, "Al": 1.94}}, "search": {"starts": 1}}, {"defect": "Ta on the Al site", "the added resistivity in the dilute limit, in µΩ·cm per at.%, as a mean over directions": {"r²SCAN": 8.95, "PBEsol": 9.33, "RPBE": 9.04, "LAK": 8.24}, "the methods' range, as % of their mean": 12, "that resistivity from the small cell, in r²SCAN": {"relaxed": 9.14, "with the host's atoms left on their sites": 9.08, "relaxed, with spin–orbit coupling": 9.21}, "the relaxed defect, in r²SCAN": {"nearest atoms' distances from it, Å (and those of their sites in the perfect crystal)": ["8 Ni at 2.50 (2.48)", "6 Al at 2.90 (2.86)"], "largest move of a host atom, Å": 0.04, "swelling of the crystal at a fixed number of sites, Å³, from the stress": 7.1, "Bader charge, e": 1.14, "host atoms' median Bader charges, e": {"Ni": -1.94, "Al": 1.94}}, "search": {"starts": 1}}], "where it sits": {"about": "Each place's energy over the lowest one's, in eV, with any host atom that it replaces returned to the crystal. Vibrations are left out, and this doesn't say how much dissolves. The energies depend on the host's chemical potentials, and are given at the two outer bounds, where one of its own point defects costs nothing. A compound that forms a second phase first can stop an eV or more short of either. A functional is left out if those defects lack it, or if in it they would form by themselves. A place that is lowest at both bounds is lowest at any composition, and otherwise these don't settle it.", "at the bound that is rich in Ni": {"on the Ni site": {"r²SCAN": 2.78, "PBEsol": 2.62, "RPBE": 2.37}, "on the Al site": {"r²SCAN": 0.0, "PBEsol": 0.0, "RPBE": 0.0}}, "at the bound that is rich in Al": {"on the Ni site": {"r²SCAN": 0.73, "PBEsol": 0.63, "RPBE": 0.56}, "on the Al site": {"r²SCAN": 0.0, "PBEsol": 0.0, "RPBE": 0.0}}, "halfway between those": {"on the Ni site": {"r²SCAN": 1.76, "PBEsol": 1.63, "RPBE": 1.46}, "on the Al site": {"r²SCAN": 0.0, "PBEsol": 0.0, "RPBE": 0.0}}}, "series": ["The resistivity of Ta in place of an atom in conductors for wiring", "The resistivity of foreign atoms on the Ni site of NiAl", "The resistivity of foreign atoms on the Al site of NiAl"], "structures, in r²SCAN": {"crystal": {"primitive vectors, Å": [[2.864, 0.0, 0.0], [0.0, 2.864, 0.0], [0.0, 0.0, 2.864]], "atoms, Å": ["Ni 0 0 0", "Al 1.432 1.432 1.432"], "supercell, in primitive vectors": [[3, 3, 3], [-3, 3, -3], [-3, -3, 3]]}, "Ta on the Ni site": {"place in the crystal, Å": [0.0, 0.0, 0.0], "nearest atoms, from there": ["Ta 0 0 0", "Al 1.508 -1.508 -1.508", "Al -1.508 1.508 1.508", "Al 1.508 1.508 1.508", "Al 1.508 1.508 -1.508", "Al 1.508 -1.508 1.508", "Al -1.508 -1.508 -1.508", "Al -1.508 -1.508 1.508", "Al -1.508 1.508 -1.508", "Ni 2.857 0 0", "Ni -2.857 0 0", "Ni 0 0 2.857", "Ni 0 0 -2.857", "Ni 0 2.857 0", "Ni 0 -2.857 0", "Ni 0 2.896 -2.896", "Ni 0 -2.896 2.896", "Ni 0 -2.896 -2.896", "Ni 2.896 2.896 0", "Ni 2.896 -2.896 0", "Ni 2.896 0 2.896", "Ni 2.896 0 -2.896", "Ni -2.896 0 2.896", "Ni -2.896 2.896 0", "Ni 0 2.896 2.896", "Ni -2.896 -2.896 0", "Ni -2.896 0 -2.896"]}, "Ta on the Al site": {"place in the crystal, Å": [1.432, 1.432, 1.432], "nearest atoms, from there": ["Ta 0 0 0", "Ni 1.446 -1.446 -1.446", "Ni 1.446 1.446 -1.446", "Ni 1.446 -1.446 1.446", "Ni -1.446 -1.446 -1.446", "Ni -1.446 -1.446 1.446", "Ni -1.446 1.446 -1.446", "Ni -1.446 1.446 1.446", "Ni 1.446 1.446 1.446", "Al 2.902 0 0", "Al -2.902 0 0", "Al 0 0 2.902", "Al 0 0 -2.902", "Al 0 2.902 0", "Al 0 -2.902 0", "Al 0 2.87 -2.87", "Al 0 -2.87 2.87", "Al 0 -2.87 -2.87", "Al 2.87 2.87 0", "Al 2.87 -2.87 0", "Al 2.87 0 2.87", "Al 2.87 0 -2.87", "Al -2.87 0 2.87", "Al -2.87 2.87 0", "Al 0 2.87 2.87", "Al -2.87 -2.87 0", "Al -2.87 0 -2.87"]}}, "run_times": ["r²SCAN relaxation of the perfect crystal in our DFT code (2 atoms): 6 s on 8 vCPUs (AMD EPYC).", "r²SCAN relaxations from several starts, without symmetry, in our DFT code, 2 runs (64 atoms): 525 to 691 s each on 16 vCPUs (AMD EPYC 9755, Intel Xeon 6975P-C).", "r²SCAN search for lower electronic states in our DFT code, 2 runs (64 atoms): 291 to 355 s each on 16 vCPUs (Intel Xeon, Intel Xeon 6975P-C).", "PBEsol stresses of the perfect crystal, for its volume, in our DFT code (2 atoms): 8 s on 8 vCPUs (AMD EPYC).", "PBEsol search for lower electronic states in our DFT code, 2 runs (64 atoms): 139 to 149 s each on 16 vCPUs (Intel Xeon 6975P-C).", "RPBE stresses of the perfect crystal, for its volume, in our DFT code (2 atoms): 9 s on 8 vCPUs (AMD EPYC).", "RPBE search for lower electronic states in our DFT code, 2 runs (64 atoms): 209 to 333 s each on 16 vCPUs (AMD EPYC 9755, Intel Xeon Platinum 8488C).", "r²SCAN relaxation in our DFT code, 2 runs (216 atoms): 120 to 200 s each on 16 vCPUs (Intel Xeon).", "r²SCAN residual resistivity in our DFT code, 6 runs (64 to 216 atoms): 37 to 414 s each on 16 vCPUs (Intel Xeon, Intel Xeon 6975P-C).", "PBEsol residual resistivity in our DFT code, 2 runs (216 atoms): 337 to 340 s each on 16 vCPUs (Intel Xeon 6975P-C).", "RPBE residual resistivity in our DFT code, 2 runs (216 atoms): 238 to 370 s each on 16 vCPUs (Intel Xeon, Intel Xeon Platinum 8488C).", "LAK stresses of the perfect crystal, for its volume, in our DFT code (2 atoms): 10 s on 8 vCPUs (AMD EPYC).", "LAK residual resistivity in our DFT code, 2 runs (216 atoms): 442 to 478 s each on 16 vCPUs (AMD EPYC 9755, Intel Xeon).", "r²SCAN+SOC residual resistivity in our DFT code, 2 runs (64 atoms): 186 to 314 s each on 16 vCPUs (Intel Xeon, Intel Xeon 6975P-C).", "r²SCAN single point on the perfect supercell in our DFT code, 2 runs (64 to 216 atoms): 8 to 26 s each on 16 vCPUs (AMD EPYC).", "PBEsol single point on the perfect supercell in our DFT code (216 atoms): 20 s on 16 vCPUs (AMD EPYC).", "RPBE single point on the perfect supercell in our DFT code (216 atoms): 25 s on 16 vCPUs (AMD EPYC).", "r²SCAN stresses of the perfect crystal, for its volume, in our DFT code (2 atoms): 9 s on 8 vCPUs (AMD EPYC)."]}